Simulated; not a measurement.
{"title": "Ligand swap with a co-reactant, on α-cristobalite SiO₂(101) with 4.9 single silanols per nm²: first MoCl₅ binds at O–H and loses Cl as HCl; and in this step GeH₄ swaps H for the grafted group's Cl", "sort": "ligand swap with a co-reactant", "process": "Steps of this sort occur in a co-reactant's half-cycle of atomic layer deposition. These molecules and this surface are one of many combinations that were calculated for comparison, and need not be a working process.", "equation": "O–MoCl₄* + GeH₄ → O–MoHCl₃* + GeH₃Cl", "notation": "A star marks what is bound to the surface. The atoms before a grafted atom count the surface's hydrogens that its ligands have taken, and it may be bonded to more.", "surface": "α-cristobalite SiO₂(101) with 4.9 single silanols per nm², carrying the product of O–H* + MoCl₅ → O–MoCl₄* + HCl. Its Mo atom is bonded to one O of the face's own", "molecules": ["MoCl₅, molybdenum pentachloride", "GeH₄, germane"], "series": [{"series": "on α-cristobalite SiO₂(101) with 4.9 single silanols per nm²: first MCl₅ binds at O–H and loses Cl as HCl; and in this step GeH₄ swaps H for the grafted group's Cl", "what_changes": "the central atom M", "here": "Mo"}, {"series": "on α-cristobalite SiO₂(101) with 4.9 single silanols per nm²: first a precursor of Mo binds at O–H and loses Cl as HCl; and in this step GeH₄ swaps H for the grafted group's Cl", "what_changes": "the rest of the precursor", "here": "MoCl₅"}, {"series": "on α-cristobalite SiO₂(101) with 4.9 single silanols per nm²: first MoCl₅ binds at O–H and loses Cl as HCl; and in this step a molecule swaps H for the grafted group's Cl", "what_changes": "the molecule", "here": "GeH₄"}], "method": {"slab": "The slab was cut from the bulk crystal, with two sheets of tetrahedra. Its lowest layers are held at the bulk's places, and their cut bonds are capped with H. Its top was annealed with the learned potential PET-MAD-S 1.6, and r²SCAN+rVV10 then chose among several forms. The cell has r²SCAN+rVV10's own lattice constants. For this record DFT relaxed all but the 40 held atoms of the slab's 116 (MoSi₃₂H₁₅O₆₄Cl₄), in a periodic cell of 12.86 by 12.86 Å at 99° (1.63 nm²) that is 27.5 Å high.", "dft": "Plane-wave PAW DFT in our DFT code, with a cutoff of 540 eV (around which the plane waves fade out), the Γ point alone, Gaussian smearing of 0.01 eV and a dipole correction. Each gas is one molecule in a box, at the same cutoff. Structures were converged on r²SCAN+rVV10's own forces, to 0.03 eV/Å unless a doubt says otherwise, by our optimiser, in which a learned potential only chooses the next point. Each energy is then a single point with a search for lower electronic states, magnetic ones included. The values in HSE06-D3(BJ), rev-vdW-DF2 and RPBE are such single points on r²SCAN+rVV10's structures, and not those methods' own minima or saddles. RPBE has no dispersion term, so can put a state that dispersion binds, as it does a large adsorbed molecule, far too high.", "search": "Paths were searched with the potential PET-MAD (PET-MAD-S 1.6, learned from r²SCAN without spin), with D3(BJ) added. From 4 choices of reacting atoms it relaxed 223 poses with the bonds half made, tried to climb from 33 of them to saddles, and drove the bonds from 20 other starts, and found 35 paths, repeats included. A second learned potential made 153 further searches for saddles and relaxed 200 poses of the adsorbed gas. 7 of the lowest paths were then tried in DFT. The record gives one that runs downhill from the gas if there is one, and otherwise the lowest, preferring those without side reactions. Each saddle has a negative curvature in DFT, and was followed down on both sides. A lower path, or another reaction altogether, may exist. Any barrier between the gas and the path's start wasn't searched for in DFT.", "clusters": "A value “on a cluster” is the slab's in HSE06-D3(BJ), plus the named method's less HSE06-D3(BJ)'s on H5Cl4GeMoO, which is cut from each structure around the reacting atoms, with H on its 1 cut bonds. A gas is its own cluster. Those runs are our DFT code's, all-electron and scalar-relativistic, with the functionals in x2c-TZVPPall with added diffuse functions, and with no counterpoise correction. CCSD(T) is on restricted Hartree–Fock orbitals, with a frozen core and frozen natural orbitals, in x2c-TZVPPall, and MP2 adds the step to x2c-QZVPPall with diffuse functions, without extrapolating. Whatever the cluster leaves out, such as most of a molecule's binding by dispersion, stays the hybrid's. As a test of the cut, the change from r²SCAN+rVV10 to HSE06-D3(BJ) in the barrier differs by 0.01 eV between cluster and slab, or 1% of that value.", "zero_point_terms": "They are harmonic, from the vibrations of 11 atoms at and around the reacting bonds, with all the others held. Each is for r²SCAN+rVV10's own states, and needn't suit a method whose value is between others."}, "known_errors": ["This sort of step hasn't been checked against measurements. Where 17 of our saddles' energies from the gas were set against experiments, mostly for small molecules on silicon and metals, r²SCAN+rVV10 was off by 0.38 eV on average (70% of their mean size), and too low in 16. On the same structures the error was 0.30 eV (55%) in rev-vdW-DF2, 0.28 eV (51%) in RPBE.", "In 97 random steps of this kind, searched with one potential, a second search with twice the tries found a path more than 0.1 eV lower, or one with no barrier, in 16, where barriers averaged 0.9 eV. Three slower ones hadn't ended, and neither search can find a mechanism that wasn't among its routes.", "On our structures, mostly of non-metals, VASP's single points repeated 133 of r²SCAN+rVV10's barriers to 0.008 eV on average (1% of their mean size), and 159 reaction energies to 0.012 eV (1%). A finer k-mesh moved such values by under 0.01 eV on average (under 1%), and by 0.17 eV at most.", "Energies are electronic ones, extrapolated to no smearing, with no zero-point, thermal or entropy terms and no spin–orbit coupling. They hold for this slab and coverage, and the slab's size wasn't varied for this case."], "reacting_bonds": {"site_and_mechanism": "through a ring of four atoms", "bonds_to_form": ["Mo112–H118", "Ge117–Cl114"], "bonds_to_break": ["H118–Ge117"], "bonds_free_to_break_or_stay": ["Mo112–Cl114"]}, "outcome": "One saddle was found on the path.", "values": [{"quantity": "barrier", "definition": "The energy of the saddle less that of the path's start.", "eV": {"r²SCAN+rVV10": 0.75, "CCSD(T) on a cluster": 0.79, "HSE06-D3(BJ)": 0.72, "rev-vdW-DF2": 0.74, "RPBE": 0.89, "ωB97M-V on a cluster": 0.77}, "agreement": "The slab's 3 methods with dispersion span 0.03 eV, or 4% of r²SCAN+rVV10's value.", "zero_point_term_to_add_eV": {"r²SCAN+rVV10": 0.0}}, {"quantity": "saddle's energy from the gas", "definition": "The energy of the saddle less that of the reactants apart. It's negative where the saddle lies below the gas's level.", "eV": {"r²SCAN+rVV10": 0.58, "CCSD(T) on a cluster": 0.61, "HSE06-D3(BJ)": 0.53, "rev-vdW-DF2": 0.62, "RPBE": 1.15, "ωB97M-V on a cluster": 0.59}, "agreement": "The slab's 3 methods with dispersion agree on the sign, and span 0.09 eV, or 16% of r²SCAN+rVV10's value. RPBE, without dispersion, has the same sign as r²SCAN+rVV10.", "zero_point_term_to_add_eV": {"r²SCAN+rVV10": 0.05}}, {"quantity": "reverse barrier", "definition": "The energy of the saddle less that of the path's end.", "eV": {"r²SCAN+rVV10": 0.8, "CCSD(T) on a cluster": 1.02, "HSE06-D3(BJ)": 0.9, "rev-vdW-DF2": 0.73, "RPBE": 0.71, "ωB97M-V on a cluster": 1.06}, "agreement": "The slab's 3 methods with dispersion span 0.17 eV, or 21% of r²SCAN+rVV10's value.", "zero_point_term_to_add_eV": {"r²SCAN+rVV10": -0.03}}, {"quantity": "largest rise", "definition": "Each method's own largest rise from one state to a later one, between the reactants and the products, among the states that it calculated. In r²SCAN+rVV10 it's from the path's start to the saddle.", "eV": {"r²SCAN+rVV10": 0.75, "CCSD(T) on a cluster": 0.79, "HSE06-D3(BJ)": 0.72, "rev-vdW-DF2": 0.74, "RPBE": 1.15, "ωB97M-V on a cluster": 0.77}, "agreement": "The slab's 3 methods with dispersion span 0.03 eV, or 4% of r²SCAN+rVV10's value.", "zero_point_term_to_add_eV": {"r²SCAN+rVV10": 0.0}}, {"quantity": "adsorption energy"}, {"quantity": "reaction energy", "definition": "The energy of the products apart less that of the reactants apart. It's negative where the step releases energy. The surface after was relaxed from this path's end, and may not be in its lowest form.", "eV": {"r²SCAN+rVV10": 0.39, "CCSD(T) on a cluster": 0.2, "HSE06-D3(BJ)": 0.24, "rev-vdW-DF2": 0.43, "RPBE": 0.16, "ωB97M-V on a cluster": 0.12}, "agreement": "The slab's 3 methods with dispersion agree on the sign, and span 0.19 eV, or 49% of r²SCAN+rVV10's value. RPBE, without dispersion, has the same sign as r²SCAN+rVV10.", "zero_point_term_to_add_eV": {"r²SCAN+rVV10": 0.03}}, {"quantity": "reaction energy before anything leaves", "definition": "The energy of the path's end less that of the reactants apart.", "eV": {"r²SCAN+rVV10": -0.22, "CCSD(T) on a cluster": -0.41, "HSE06-D3(BJ)": -0.37, "rev-vdW-DF2": -0.11, "RPBE": 0.43, "ωB97M-V on a cluster": -0.47}, "agreement": "The slab's 3 methods with dispersion agree on the sign, and span 0.26 eV, or 118% of r²SCAN+rVV10's value. RPBE, without dispersion, has the opposite sign to r²SCAN+rVV10.", "zero_point_term_to_add_eV": {"r²SCAN+rVV10": 0.08}}, {"quantity": "desorption energy of what leaves", "definition": "The energy of the products apart less that of the path's end. It includes the surface's relaxation afterwards, and no barrier to it was searched for.", "eV": {"r²SCAN+rVV10": 0.61, "CCSD(T) on a cluster": 0.61, "HSE06-D3(BJ)": 0.61, "rev-vdW-DF2": 0.53, "RPBE": -0.27, "ωB97M-V on a cluster": 0.59}, "agreement": "The slab's 3 methods with dispersion agree on the sign, and span 0.08 eV, or 13% of r²SCAN+rVV10's value. RPBE, without dispersion, has the opposite sign to r²SCAN+rVV10.", "zero_point_term_to_add_eV": {"r²SCAN+rVV10": -0.05}}], "rate_constants": {"about": "log₁₀ of rates in s⁻¹ over one saddle at one site, by harmonic transition-state theory. Each takes its method's energies, and r²SCAN+rVV10's quantum vibrations of the atoms that the zero-point terms cover, with those under 50 cm⁻¹ raised to that. The spread is that of the methods with dispersion. It isn't the whole error, since tunnelling, other paths, anharmonic motion and the other atoms' entropy are left out. None is given where a barrier is too low for the theory, or from a molecule that the method binds by under 3kT. They haven't been checked against measurements, and aren't rates of growth or etching.", "tables": [{"of": "From the gas over the saddle. It's for a free site and an ideal gas at 1 Torr, and holds while adsorbed molecules mostly desorb again. None is given where they would mostly fill the site.", "rates": [{"celsius": 100, "log10_per_second": {"r²SCAN+rVV10": -6.5, "CCSD(T) on a cluster": -6.9, "HSE06-D3(BJ)": -5.9, "rev-vdW-DF2": -7.1, "RPBE": -14.1, "ωB97M-V on a cluster": -6.7}, "spread_in_decades": 1.2}, {"celsius": 200, "log10_per_second": {"r²SCAN+rVV10": -4.7, "CCSD(T) on a cluster": -5.0, "HSE06-D3(BJ)": -4.2, "rev-vdW-DF2": -5.1, "RPBE": -10.7, "ωB97M-V on a cluster": -4.8}, "spread_in_decades": 0.9}, {"celsius": 300, "log10_per_second": {"r²SCAN+rVV10": -3.5, "CCSD(T) on a cluster": -3.7, "HSE06-D3(BJ)": -3.0, "rev-vdW-DF2": -3.8, "RPBE": -8.4, "ωB97M-V on a cluster": -3.6}, "spread_in_decades": 0.8}, {"celsius": 400, "log10_per_second": {"r²SCAN+rVV10": -2.6, "CCSD(T) on a cluster": -2.8, "HSE06-D3(BJ)": -2.2, "rev-vdW-DF2": -2.9, "RPBE": -6.8, "ωB97M-V on a cluster": -2.7}, "spread_in_decades": 0.7}]}, {"of": "From the path's start over the saddle. The molecule can desorb instead, so this doesn't rank gases by how readily they react.", "rates": [{"celsius": 100, "log10_per_second": {"r²SCAN+rVV10": 1.9, "CCSD(T) on a cluster": 1.3, "HSE06-D3(BJ)": 2.2, "rev-vdW-DF2": null, "RPBE": null, "ωB97M-V on a cluster": 1.6}}, {"celsius": 200, "log10_per_second": {"r²SCAN+rVV10": null, "CCSD(T) on a cluster": 3.5, "HSE06-D3(BJ)": 4.3, "rev-vdW-DF2": null, "RPBE": null, "ωB97M-V on a cluster": 3.8}}]}, {"of": "Backwards from the path's end over the saddle. The molecule can desorb instead, so this doesn't rank gases by how readily they react.", "rates": [{"celsius": 100, "log10_per_second": {"r²SCAN+rVV10": 1.8, "CCSD(T) on a cluster": -1.2, "HSE06-D3(BJ)": 0.4, "rev-vdW-DF2": 2.7, "RPBE": null, "ωB97M-V on a cluster": -1.7}, "spread_in_decades": 4.4}, {"celsius": 200, "log10_per_second": {"r²SCAN+rVV10": 4.0, "CCSD(T) on a cluster": 1.7, "HSE06-D3(BJ)": 2.9, "rev-vdW-DF2": 4.8, "RPBE": null, "ωB97M-V on a cluster": 1.2}, "spread_in_decades": 3.6}, {"celsius": 300, "log10_per_second": {"r²SCAN+rVV10": 5.5, "CCSD(T) on a cluster": 3.5, "HSE06-D3(BJ)": 4.5, "rev-vdW-DF2": 6.1, "RPBE": null, "ωB97M-V on a cluster": 3.2}, "spread_in_decades": 2.9}, {"celsius": 400, "log10_per_second": {"r²SCAN+rVV10": 6.5, "CCSD(T) on a cluster": 4.8, "HSE06-D3(BJ)": 5.7, "rev-vdW-DF2": 7.0, "RPBE": null, "ωB97M-V on a cluster": 4.5}, "spread_in_decades": 2.5}]}]}, "notes": ["A separate search over sites and conformers found no product of this equation alone that lies more than 0.05 eV below this path's."], "states": {"about": "All of these are r²SCAN+rVV10's, unless a key names another method. An atom's number is its place in the cell, and a bonded neighbour is any atom within about 1.3 times the sum of the covalent radii, which at a saddle can be a mere contact. Energies count from the surface before the step, with any arriving gas far away. An imaginary wavenumber is from DFT's curvature along a direction that the optimiser's model gave, so its size is a lower limit. Stiff vibrations are the harmonic ones above 1300 cm⁻¹, of the atoms around the reacting bonds alone. Atoms' moments are Hirshfeld's. A slab's gap and edges are those of the whole thin slab at its k-points, surface states and underside included, so they aren't the material's own. Where a molecule has no bound empty level, its LUMO is a state of its box. The dipole is the whole cell's, and is positive where its positive end is on top.", "in_order": [{"state": "the surface before the step", "is": "a minimum", "lengths_Å": {"Mo112–Cl114": 2.29}, "bonded_neighbours_Å": {"Mo112": "O98 1.79, Cl115 2.25, Cl116 2.25, Cl114 2.29, Cl113 2.39", "Cl114": "Mo112 2.29"}, "bader_charges_e": {"Mo112": 2.23, "Cl114": -0.43}, "moments_muB": {"cell": 1.0, "Mo112": 0.78}, "gap_eV": {"r²SCAN+rVV10": 0.9, "HSE06-D3(BJ)": 2.12}, "band_edges_from_the_vacuum_eV": {"r²SCAN+rVV10": {"highest_filled": -6.77, "lowest_empty": -5.87}, "HSE06-D3(BJ)": {"highest_filled": -7.68, "lowest_empty": -5.55}}, "dipole_e_Å": -0.21}, {"state": "the arriving gas", "is": "a molecule of GeH₄", "lengths_Å": {"H118–Ge117": 1.52}, "stiff_vibrations_per_cm": [2165, 2174, 2175, 2175], "bonded_neighbours_Å": {"Ge117": "H119 1.52, H121 1.52, H120 1.52, H118 1.52", "H118": "Ge117 1.52"}, "bader_charges_e": {"Ge117": 1.32, "H118": -0.33}, "homo_lumo_gap_eV": {"r²SCAN+rVV10": 8.5, "HSE06-D3(BJ)": 8.66}}, {"state": "the path's start", "is": "a minimum", "energy_eV": -0.17, "lengths_Å": {"Mo112–H118": 2.17, "Ge117–Cl114": 3.48, "H118–Ge117": 1.55, "Mo112–Cl114": 2.29}, "stiff_vibrations_per_cm": [2035, 2171, 2205, 2219], "bonded_neighbours_Å": {"Mo112": "O98 1.78, H118 2.17, Cl114 2.29, Cl115 2.30, Cl116 2.31, Cl113 2.36", "Cl114": "Mo112 2.29", "Ge117": "H120 1.51, H121 1.51, H119 1.52, H118 1.55", "H118": "Ge117 1.55, Mo112 2.17"}, "bader_charges_e": {"Mo112": 2.22, "Cl114": -0.45, "Ge117": 1.37, "H118": -0.4, "sum over the atoms from the gas": 0.08}, "moments_muB": {"cell": 1.0, "Mo112": 0.79}, "gap_eV": {"r²SCAN+rVV10": 0.97, "HSE06-D3(BJ)": 2.22}, "dipole_e_Å": 0.19}, {"state": "the saddle", "is": "a saddle", "energy_eV": 0.58, "lengths_Å": {"Mo112–H118": 1.77, "Ge117–Cl114": 2.54, "H118–Ge117": 1.76, "Mo112–Cl114": 2.55}, "angles_deg": {"Ge117–H118–Mo112": 139, "Cl114–Mo112–H118": 66, "H118–Ge117–Cl114": 66, "Mo112–Cl114–Ge117": 81}, "imaginary_wavenumber_per_cm": 168, "stiff_vibrations_per_cm": [1728, 2077, 2188, 2222], "bonded_neighbours_Å": {"Mo112": "H118 1.77, O98 1.81, Cl115 2.29, Cl116 2.30, Cl113 2.34, Cl114 2.55", "Cl114": "Ge117 2.54, Mo112 2.55", "Ge117": "H121 1.51, H120 1.51, H119 1.54, H118 1.76, Cl114 2.54", "H118": "Ge117 1.76, Mo112 1.77"}, "bader_charges_e": {"Mo112": 2.15, "Cl114": -0.54, "Ge117": 1.47, "H118": -0.34}, "moments_muB": {"cell": 1.0, "Mo112": 0.82}, "gap_eV": {"r²SCAN+rVV10": 1.38, "HSE06-D3(BJ)": 2.58}, "dipole_e_Å": 0.26}, {"state": "the path's end", "is": "a minimum", "energy_eV": -0.22, "lengths_Å": {"Mo112–H118": 1.67, "Ge117–Cl114": 2.21, "H118–Ge117": 2.89, "Mo112–Cl114": 2.74}, "stiff_vibrations_per_cm": [1992, 2180, 2217, 2235], "bonded_neighbours_Å": {"Mo112": "H118 1.67, O98 1.83, Cl115 2.29, Cl116 2.30, Cl113 2.32, Cl114 2.74", "Cl114": "Ge117 2.21, Mo112 2.74", "Ge117": "H121 1.51, H119 1.51, H120 1.52, Cl114 2.21", "H118": "Mo112 1.67"}, "bader_charges_e": {"Mo112": 2.08, "Cl114": -0.53, "Ge117": 1.49, "H118": -0.21}, "moments_muB": {"cell": 1.0, "Mo112": 0.82}, "gap_eV": {"r²SCAN+rVV10": 1.55, "HSE06-D3(BJ)": 2.79}, "dipole_e_Å": 0.15}, {"state": "the surface after the step", "is": "a minimum", "lengths_Å": {"Mo112–H118": 1.66}, "stiff_vibrations_per_cm": [2007], "bonded_neighbours_Å": {"Mo112": "H118 1.66, O98 1.79, Cl115 2.28, Cl116 2.28, Cl113 2.32", "H118": "Mo112 1.66"}, "bader_charges_e": {"Mo112": 2.07, "H118": -0.18}, "moments_muB": {"cell": 1.0, "Mo112": 0.8}, "gap_eV": {"r²SCAN+rVV10": 1.53, "HSE06-D3(BJ)": 2.77}, "band_edges_from_the_vacuum_eV": {"r²SCAN+rVV10": {"highest_filled": -6.46, "lowest_empty": -4.94}, "HSE06-D3(BJ)": {"highest_filled": -7.33, "lowest_empty": -4.56}}, "dipole_e_Å": -0.22}, {"state": "the leaving gas", "is": "a molecule of GeH₃Cl", "lengths_Å": {"Ge117–Cl114": 2.15}, "stiff_vibrations_per_cm": [2168, 2184, 2184], "bonded_neighbours_Å": {"Cl114": "Ge117 2.15", "Ge117": "H121 1.52, H119 1.52, H120 1.52, Cl114 2.15"}, "bader_charges_e": {"Cl114": -0.58, "Ge117": 1.51}, "homo_lumo_gap_eV": {"r²SCAN+rVV10": 6.64, "HSE06-D3(BJ)": 7.32}}]}, "structures": {"about": "Positions in Å of the reacting groups and the atoms that hold them, with the vacuum along +z. The slab is periodic in its plane, so two bonded atoms may be printed a cell apart. The minima and saddles are r²SCAN+rVV10's.", "the path's start": "O98 1.25 11.16 13.79; Mo112 1.13 10.99 15.56; Cl113 2.65 12.68 16.20; Cl114 -0.39 9.29 15.70; Cl115 2.80 9.47 15.99; Cl116 -0.56 12.45 16.13; Ge117 0.54 10.15 18.94; H118 1.14 10.91 17.73; H119 1.23 10.78 20.14; H120 0.91 8.69 18.77; H121 -0.95 10.40 18.93", "the saddle": "O98 1.34 11.14 13.83; Mo112 1.22 11.07 15.63; Cl113 2.65 12.85 16.13; Cl114 -0.26 9.12 14.92; Cl115 2.86 9.67 16.39; Cl116 -0.54 12.42 16.25; Ge117 -0.96 9.27 17.35; H118 0.50 10.18 16.99; H119 -0.83 10.12 18.63; H120 -0.47 7.86 17.58; H121 -2.35 9.46 16.79", "the path's end": "O98 1.31 11.15 13.83; Mo112 1.28 11.12 15.66; Cl113 2.69 12.88 16.19; Cl114 -0.31 9.01 14.92; Cl115 2.93 9.65 16.29; Cl116 -0.53 12.37 16.29; Ge117 -1.68 8.45 16.56; H118 0.58 10.22 16.88; H119 -2.61 9.63 16.71; H120 -0.75 8.24 17.74; H121 -2.31 7.18 16.05"}, "run_times": ["search for the lowest product with the learned potential PET-MAD and D3(BJ), 2 runs (118 to 121 atoms): 513 to 561 s each on 16 vCPUs (AMD EPYC).", "first guesses at the step's saddles with the learned potential PET-MAD and D3(BJ), 2 runs (118 to 121 atoms): 341 to 398 s each on 16 vCPUs (AMD EPYC).", "relaxations with a learned potential, and not DFT, 3 runs (116 to 121 atoms): 20 to 39 s each on one shared H100.", "checks of the proposed structures with the learned potential PET-MAD and D3(BJ), 3 runs (118 to 121 atoms): 42 to 339 s each on 8 vCPUs (AMD EPYC).", "r²SCAN+rVV10 relaxation in our DFT code, with the learned potential PET-MAD choosing the steps, 13 runs (112 to 121 atoms): 25 to 344 s each on 16 vCPUs (AMD EPYC).", "r²SCAN+rVV10 single point in our DFT code, with a search for lower electronic states, 16 runs (112 to 121 atoms): 40 to 259 s each on 16 vCPUs (AMD EPYC, Intel Xeon).", "r²SCAN+rVV10 relaxation of a molecule in our DFT code, with the learned potential PET-MAD choosing the steps, 3 runs (5 to 6 atoms): 17 to 64 s each on 8 vCPUs (AMD EPYC).", "r²SCAN+rVV10 single point of a molecule in our DFT code, with a search for lower electronic states, 3 runs (5 to 6 atoms): 20 to 55 s each on 8 vCPUs (AMD EPYC, Intel Xeon).", "search for the step's paths with the learned potential PET-MAD and D3(BJ) (121 atoms): 3,620 s on 16 vCPUs (AMD EPYC).", "searches for saddles and their ends with a learned potential, and not DFT, 3 runs (121 atoms): 9 to 84 s each on one shared H100.", "turning groups about their bonds, with no energies: 3 s on 4 vCPUs (AMD EPYC).", "r²SCAN+rVV10 search for saddles and their ends in our DFT code, with the learned potential PET-MAD choosing the steps (121 atoms): 2,574 s on 16 vCPUs (AMD EPYC).", "rev-vdW-DF2 single point of a molecule in our DFT code, with a search for lower electronic states, 2 runs (5 atoms): 29 to 30 s each on 8 vCPUs (AMD EPYC).", "RPBE single point of a molecule in our DFT code, with a search for lower electronic states, 2 runs (5 atoms): 10 to 17 s each on 8 vCPUs (AMD EPYC, Intel Xeon).", "HSE06-D3(BJ) single point of a molecule in our DFT code, with a search for lower electronic states, 2 runs (5 atoms): 27 to 35 s each on 8 vCPUs (AMD EPYC).", "rev-vdW-DF2 single point in our DFT code, with a search for lower electronic states (116 atoms): 110 s on 16 vCPUs (AMD EPYC).", "RPBE single point in our DFT code, with a search for lower electronic states (116 atoms): 99 s on 16 vCPUs (AMD EPYC).", "HSE06-D3(BJ) single point in our DFT code, with a search for lower electronic states (116 atoms): 17 s on one H200.", "rev-vdW-DF2 single points on 4 structures in our DFT code, with a search for lower electronic states (121 atoms): 393 s on 16 vCPUs (AMD EPYC).", "RPBE single points on 4 structures in our DFT code, with a search for lower electronic states (121 atoms): 227 s on 16 vCPUs (AMD EPYC).", "HSE06-D3(BJ) single points on 4 structures in our DFT code, with a search for lower electronic states (121 atoms): 90 s on one H200.", "r²SCAN+rVV10 force constants by finite differences in our DFT code, 5 runs (116 to 121 atoms): 640 to 1,198 s each on 16 vCPUs (AMD EPYC).", "r²SCAN+rVV10 force constants by finite differences in our DFT code, 2 runs (5 atoms): 135 to 146 s each on 8 vCPUs (AMD EPYC, Intel Xeon).", "single points of a molecule or a capped cluster in HSE06-D3(BJ), ωB97M-V, r²SCAN+rVV10, in a triple-zeta basis, in our DFT code, 7 runs (5 to 12 atoms): 6 to 76 s each on 8 vCPUs (AMD EPYC).", "CCSD(T) of a molecule or a capped cluster in a triple-zeta basis, with MP2 in a quadruple-zeta one, in our DFT code, 5 runs (7 to 12 atoms): 150 to 1,230 s each on 16 vCPUs (AMD EPYC, Intel Xeon).", "CCSD(T) of a molecule or a capped cluster in a triple-zeta basis, with MP2 in a quadruple-zeta one, in our DFT code, 2 runs (5 atoms): 8 to 11 s each on 8 vCPUs (AMD EPYC)."]}